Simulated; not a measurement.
{"formula": "NaAgCu2Cl4", "space_group": "I-42m", "property": "relaxed structure and formation energy", "method": {"name": "r²SCAN", "program": "dft", "known_error": "On oxides and halides in our tests, it missed measured formation enthalpies by 0.07 eV per atom and volumes by 1% on average. Its competing phases and elements may have used any of our builds. Put on one zero, their energies agreed within 0.13 meV per atom in nine of ten, but about one magnetic run in fifty ended in another state."}, "notes": ["A learned potential took the relaxation's first steps, and DFT finished it. No distortion of lower symmetry was looked for, except any that an order of spins or orbitals brings, so the crystal may be unstable against one.", "The hull is built from a list of measured and predicted phases of these elements, in the same method. Most of those were relaxed by a learned potential and then loosely by DFT, which in a few left the potential's cell as it was.", "In our tests the cohesive energies of 22 transition metals missed by 0.4 eV per atom on average, and a compound carries its elements' errors in proportion.", "The formation energy is relative to bcc Na, fcc Ag, fcc Cu and Cl₂ molecules.", "Our list of phases has no other structure of this formula, so none was compared.", "r²SCAN binds monovalent Cu in halides too weakly against divalent Cu and the metal, by 0.3 to 0.5 eV for each Cu atom in our tests against measurement. So it makes the real CuCl, CuBr and CuI unstable, and halides with less Cu too stable.", "r²SCAN puts Cu's and Ag's filled d levels too high, so such a compound's gap is typically 1 to 2 eV too narrow, and can close."], "values": {"formation_energy_eV_per_atom": -0.913, "energy_above_hull_meV_per_atom": 76, "cohesive_energy_eV_per_atom": 3.03, "band_gap_eV": 1.17, "gap_is_direct": true, "least_direct_gap_eV": 1.17, "density_g_per_cm3": 3.6, "volume_Å3_per_atom": 23.07, "magnetic_order": "none", "dimensions_of_bonding": 3, "is_polar": false, "nearest_neighbours_Å": {"Cu–Cl": 2.33, "Ag–Cl": 2.59, "Na–Cl": 2.65}, "neighbours": {"Na": "4 Cl at 2.65 Å [NaCl₄ tetrahedron, angles 99 to 115°]", "Ag": "4 Cl at 2.59 Å [AgCl₄ tetrahedron, angles 96 to 116°]", "Cu": "4 Cl at 2.33 Å [CuCl₄ tetrahedron, angles 107 to 115°]", "Cl": "2 Cu at 2.33 Å (115° apart), 1 Ag at 2.59 Å and 1 Na at 2.65 Å"}, "shortest_distances_of_other_pairs_Å": {"Na–Ag": 3.94, "Cu–Cu": 3.94}, "lowest_mixture_of_other_formulas": [{"formula": "Cu3Cl4", "space_group": "I-42m", "share_of_atoms": 0.438, "formation_energy_eV_per_atom": -0.693, "structure_is_from": "OQMD"}, {"formula": "AgCl", "space_group": "Fm-3m", "share_of_atoms": 0.25, "formation_energy_eV_per_atom": -0.642, "structure_is_from": "the Materials Project"}, {"formula": "NaCl", "space_group": "Fm-3m", "share_of_atoms": 0.25, "formation_energy_eV_per_atom": -2.098, "structure_is_from": "the Materials Project"}, {"formula": "Cu", "share_of_atoms": 0.062}], "energy_above_that_mixture_meV_per_atom": 76}, "structure": {"cell": {"a": 5.567, "c": 11.91}, "sites": [["Na", "2a", 0, 0, 0], ["Ag", "2b", 0, 0, 0.5], ["Cu", "4d", 0, 0.5, 0.25], ["Cl", "8i", 0.245, 0.245, 0.355]], "relaxed_in": "r²SCAN", "before_relaxation": {"source": "a calculated one from the Alexandria database", "space_group": "I-42m", "cell": {"a": 5.641, "c": 11.981}, "sites": [["Na", "2a", 0, 0, 0], ["Ag", "2b", 0, 0, 0.5], ["Cu", "4d", 0, 0.5, 0.25], ["Cl", "8i", 0.2444, 0.2444, 0.3547]]}}, "notes_on_the_results": {"notes": ["Through its 4 Cl, Na shares corners with 4 Ag and 8 Cu. Through its 4 Cl, Ag shares corners with 4 Na and 8 Cu. Through its 4 Cl, Cu shares corners with 4 Na, 4 Ag and 4 Cu (Cu–Cl–Cu 115°).", "No lower state came from starting with parallel or opposed spins.", "The band gap is direct, at Γ."]}, "run_times": {"relaxation_and_ground_state": ["The learned potential PET-MAD, first guess at the structure, which DFT may not use (8 atoms): 14 s on 4 vCPUs (Intel Xeon).", "r²SCAN single point, 4 runs (8 atoms): from 8 s (32 k-points, spin-polarised, light settings) to 14 s (75 k-points, spin-polarised) on 4 vCPUs (Intel Xeon), summing to 40 s.", "r²SCAN relaxation (8 atoms, 75 k-points, 5 steps): 12 s on 4 vCPUs (Intel Xeon).", "r²SCAN single point with band energies, 2 runs (8 atoms, 75 k-points): 7 s (bands at 3 k-points) and 10 s (bands at 38 k-points) on 4 vCPUs (Intel Xeon).", "Together these used 5.5 vCPU-minutes."]}}